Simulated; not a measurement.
{"formula": "YBiSe3", "space_group": "P2_1/m", "property": "orbital make-up of the electronic states", "method": {"name": "r²SCAN+rVV10, with Löwdin's projections of the states", "program": "our DFT code", "known_error": "In our tests on 61 crystals, our DFT code and VASP agreed within 0.05 eV on a centre and 1 point on a share nine times in ten, but another choice of orbitals often changes a share by 10 to 60% of itself, and typically moves a centre by 0.1 eV, or by 0.3 for an early metal's d and 0.7 for a metal's p."}, "notes": ["Our DFT code projects the states on free atoms' orbitals, made orthogonal by Löwdin's method, and our own script averages over energy, so counts and shares are approximate.", "A shell's centre is the mean energy of the middle 80% of its filled states, over all its element's atoms, and its marks are the means around their 10% and 90% points. Its count includes its share of the bonds, so a formally empty shell has one too.", "Energies are from the valence-band top, and states are counted down to −17 eV. A shell may have gaps between its marks, so its centre is a mean and needn't be a level. Weight in a distant band can pull a mark far out, and the centre too.", "The shares of the highest filled and the lowest empty state are means over any states that are degenerate with them. Those within 0.3 eV can differ, since a flatter band nearby can outweigh that state.", "The rest of the states lies in shells that aren't named, such as most elements' outer s, or in no orbital, as between the atoms. Most metals' empty p shells aren't projected on, so their neighbours' counts and shares take in part of that weight.", "The d shell of Y is wide enough to take in part of the neighbours' states, so its weight in the filled states can be too high.", "These states are calculated without spin–orbit coupling, which would split Bi 6p and Se 4p.", "The remaining notes are on the crystal's structure and ground state.", "Without spin–orbit coupling, the gap in r²SCAN+rVV10 of a compound of Pb, Bi or Po can be far wider than the real one, as it is in PbTe and Bi₂Te₃.", "With spin–orbit coupling a gap in r²SCAN+rVV10 is usually too narrow, so it needn't be nearer the real one than the gap without."], "values": {"filled_shells": {"Y 4d": {"electrons_per_atom": 1.8, "centre_eV": null, "lower_mark_eV": null, "upper_mark_eV": -1.1}, "Bi 6s": {"electrons_per_atom": 2.0, "centre_eV": -10.1, "lower_mark_eV": -13.4, "upper_mark_eV": -3.4}, "Bi 6p": {"electrons_per_atom": 2.3, "centre_eV": null, "lower_mark_eV": null, "upper_mark_eV": -1.8}, "Se 4p": {"electrons_per_atom": 4.6, "centre_eV": -1.93, "lower_mark_eV": -3.7, "upper_mark_eV": -0.7}}, "shares_within_0.3_eV_of_the_valence_band_top_percent": {"Se 4p": 84, "Bi 6s": 9, "Y 4d": 3, "Bi 6p": 2, "the rest": 2}, "shares_within_0.3_eV_of_the_conduction_band_bottom_percent": {"Bi 6p": 47, "Y 4d": 28, "Se 4p": 12, "the rest": 12}, "shares_of_the_highest_filled_state_percent": {"Se 4p": 87, "Bi 6s": 10, "Y 4d": 1, "the rest": 2}, "shares_of_the_lowest_empty_state_percent": {"Y 4d": 44, "Bi 6p": 35, "Se 4p": 13, "Bi 6s": 1, "the rest": 7}}, "structure": {"cell": {"a": 7.117, "b": 4.118, "c": 10.389, "beta": 100.81}, "sites": [["Y", "2e", 0.235, 0.25, 0.4784], ["Bi", "2e", 0.3505, 0.25, 0.8555], ["Se", "2e", 0.5559, 0.25, 0.3531], ["Se", "2e", 0.748, 0.25, -0.0154], ["Se", "2e", 0.9761, 0.25, 0.6638]], "relaxed_in": "r²SCAN+rVV10", "starting_structure": "a calculated one from the Alexandria database"}, "ground_state": {"method": "r²SCAN+rVV10", "program": "our DFT code", "energy_above_hull_meV_per_atom": 36, "magnetic_order": "none"}, "notes_on_the_results": {"notes": ["Part of Y 4d lies far down, among the s bands, which pull its lower mark down to −11.2 eV, and can pull its centre too, which comes out at −2.98 eV, so neither is given as a value.", "Part of Bi 6p lies far down, among the s bands, which pull its lower mark down to −10.5 eV, and can pull its centre too, which comes out at −3.76 eV, so neither is given as a value."]}, "run_times": {"this_property": ["Our DFT code, r²SCAN+rVV10 single point with density of states (10 atoms, 72 k-points, 672-point k-mesh for the density of states): 32 s on 16 vCPUs (AMD EPYC)."]}}